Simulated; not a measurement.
{"property": "hyperfine couplings of a paramagnetic defect, as ESR and ENDOR would see them", "host": "monoclinic ZrO₂", "formula": "ZrO2", "defect": "Ca on a site of Zr next to Ge on a site of Zr", "symbol": "Ca_Zr–Ge_Zr", "charge": -1, "spin_S": "1/2", "method": "Every coupling is calculated by DFT, and not measured, in the plane-wave PAW program VASP 6.6.1 (a patched build), with the tensors as in Szász, Hornos, Marsman and Gali (Phys. Rev. B 88, 075202). Each is under its method's name: the screened hybrid HSE06; DD-PBE0, an unscreened hybrid with a share of 1/ε∞ = 0.206 of exact exchange (with ε∞ from r²SCAN in our DFT code); the meta-GGA r²SCAN; or the GGA PBEsol. With less exact exchange a trapped carrier tends to spread further. The cell has 144 sites, on r²SCAN's lattice from our DFT code, with the Γ point alone, a cutoff of 400 eV and the PAW files Ca_sv_GW, Ge_d_GW, O and Zr_sv_GW. The starting structure and the spin came from an earlier search over sites, shapes and spins, in r²SCAN and HSE06 in our DFT code. HSE06 relaxed it at that spin, aiming at forces under 0.05 eV/Å. Each method was then made self-consistent at that one structure and spin, from HSE06's orbitals. The contact term includes VASP's perturbative term for the core's polarisation at O, which VASP finds with a GGA's potential in every method. It leaves out the frozen core's polarisation at Ca, Ge and Zr. The calculation is scalar-relativistic, with no spin–orbit coupling, and so has no g shift and no orbital term. It has no vibrations either. Nuclear spins, moments and abundances are from EasySpin's table, after Stone (IAEA INDC(NDS)-0658 and 0650).", "lab_check": "For nuclei other than transition-metal guests' own, the method passed its check against 73 measured couplings of 45 centres: HSE06's median error in a coupling's size was 7%, with 65 within 30%. DD-PBE0's was 7%, r²SCAN's 10% and PBEsol's 19%. HSE06's median error in 16 measured quadrupole couplings' sizes was 8%, and 58 of 71 centres had the point group of their source's model. Signs weren't checked, and many of the measured values were read from abstracts or from others' tables. Another 8 measured centres have no finished calculation.", "known_error": "In tests in HSE06 on a few centres, the largest coupling of the atom with the most spin changed by up to 7% in a cell twice as large (5 centres, in SiC, AlN, Si₃N₄ and HfO₂), by up to 3% with a higher cutoff and finer grids (9 centres), and by under 1% when relaxed further (10). In the first two of those tests, weaker couplings changed by up to 11% and 6%. All of those were at the Γ point. For five more centres in smaller cells of InGaZnO₄, In₂O₃ and ZnO, three of them at a mean-value point, the higher cutoff and finer grids changed none by over 4%. In narrower gaps the spin reaches further, and the errors are larger: for Se⁺ in Si, in PBEsol, 512 sites on a mesh changed the nearest Si's coupling by about 20%, and a weaker one by over a factor of two. Each PAW file was tested on a few small radicals or free ions, against all-electron X2C in PySCF in the same functional, with the coupling's operator by our own code. Each isotope below has VASP's error in a for the worst test with s-like spin, and for the worst with pure p or d spin, whose a comes from polarisation alone, where there was such a test. Those errors are percentages of the all-electron HSE06 value, and a positive one lies on the side away from zero. With p or d spin, much of r²SCAN's and PBEsol's difference from HSE06 in a is this error in the core's treatment, so b and the atoms' spins compare the functionals more fairly. The field gradients weren't tested in that way. Quadrupole couplings of B, Zn, Ga, Ge and In may be somewhat off. Searching 61 defects again, with three times the random moves, found a lower state at 7 of their 183 stable charges (4%).", "definitions": "Couplings are for H = S·A·I, with the state's whole spin S, and include the sign of the isotope's magnetic moment. The isotropic part a is the contact term. The axial part b is half of the dipolar principal value of largest size, so an axial tensor has a + 2b along its axis and a − b across it. At g = 2, 28.0 MHz splits a line by 1 mT. Vzz is the electric field gradient's principal value of largest size, and η is |Vxx − Vyy|/|Vzz|. In the methods other than HSE06, b and Vzz are from the principal values whose axes lie nearest to HSE06's. An atom's spin is the net spin, in electrons, of all the space that is nearer to it than to any other atom, so a vacancy's is shared among its neighbours. The parts by angular momentum are those within its PAW sphere, which misses much of a diffuse orbital and can take in some of a neighbour's. Places are in Å from the defect's middle. They and the axes are in the Cartesian frame of the primitive cell below. A small v is a vacancy.", "notes": ["In the search this charge was never the lowest, at any Fermi level in the gap, so it would be seen only out of equilibrium, as after light or irradiation.", "A small a of Zr is rough, and wasn't used in finding the point group. The couplings were calculated with VASP's fine grid doubled. "], "structure_in_HSE06": {"in_words": "One Ca lies on a 7-fold site of Zr, with 7 O at 2.20 to 2.62 Å. One Ge lies 0.33 Å from a 7-fold site of Zr, with 6 O at 1.86 to 2.03 Å. Those two atoms are 3.98 Å apart.", "atoms_as_element_x_y_z_spin": ["Ca 1.41 -1.36 -0.33 0.01", "Ge -1.41 1.36 0.33 -0.01", "O -0.82 -0.06 -0.72 0.52", "O 0.22 2.25 0.40 0.01", "O -0.67 0.52 1.90 0.01", "O -2.14 2.38 -1.16 0.00", "O -2.43 2.68 1.32 0.00", "O -2.92 0.16 0.96 0.00", "O 0.24 -3.06 0.45 0.00", "O 2.23 0.13 1.16 0.00", "O 0.64 -2.15 -2.32 0.00", "O 2.68 0.19 -1.61 0.00", "O 3.13 -2.63 -1.42 0.00", "O 2.69 -2.57 1.37 0.00", "O -2.70 -0.13 -1.78 0.46"]}, "spin_on_all_atoms_by_element": {"HSE06": {"Ca": 0.01, "Ge": -0.01, "O": 1.03, "Zr": -0.03}, "DD-PBE0": {"Ca": 0.01, "Ge": -0.01, "O": 1.02, "Zr": -0.02}, "r²SCAN": {"Ca": 0.01, "Ge": -0.01, "O": 1.02, "Zr": -0.02}, "PBEsol": {"Ca": 0.01, "Ge": 0.0, "O": 1.01, "Zr": -0.01}}, "isotopes": {"⁷³Ge": {"I": "9/2", "γ/2π_MHz/T": -1.49, "Q_barn": -0.19, "natural_abundance_percent": 7.73, "tests_on_radicals": {"with s-like spin": {"all_electron_a_in_HSE06_MHz": -209, "VASP's_error_percent": {"HSE06": -3, "r²SCAN": -4, "PBEsol": 0}}, "with pure p spin": {"all_electron_a_in_HSE06_MHz": -60.2, "VASP's_error_percent": {"HSE06": -12, "r²SCAN": -18, "PBEsol": 1}}, "VASP's_error_in_b_in_HSE06_percent": -1}}, "⁴³Ca": {"I": "7/2", "γ/2π_MHz/T": -2.869, "Q_barn": -0.0408, "natural_abundance_percent": 0.135, "tests_on_radicals": {"with s-like spin": {"all_electron_a_in_HSE06_MHz": -299, "VASP's_error_percent": {"HSE06": 2, "r²SCAN": 3, "PBEsol": 3}}, "VASP's_error_in_b_in_HSE06_percent": -3}}, "¹⁷O": {"I": "5/2", "γ/2π_MHz/T": -5.774, "Q_barn": -0.0256, "natural_abundance_percent": 0.038, "tests_on_radicals": {"with s-like spin": {"all_electron_a_in_HSE06_MHz": -275, "VASP's_error_percent": {"HSE06": 3, "r²SCAN": 15, "PBEsol": 6}}, "with pure p spin": {"all_electron_a_in_HSE06_MHz": -58.8, "VASP's_error_percent": {"HSE06": 5, "r²SCAN": 69, "PBEsol": 19}}, "VASP's_error_in_b_in_HSE06_percent": 2}}, "⁹¹Zr": {"I": "5/2", "γ/2π_MHz/T": -3.975, "Q_barn": -0.176, "natural_abundance_percent": 11.22, "tests_on_radicals": {"with pure d spin": {"all_electron_a_in_HSE06_MHz": 241, "VASP's_error_percent": {"HSE06": 16, "r²SCAN": 58}}, "with s-like spin": {"all_electron_a_in_HSE06_MHz": -255, "VASP's_error_percent": {"HSE06": -12, "r²SCAN": -9, "PBEsol": -10}}, "VASP's_error_in_b_in_HSE06_percent": 0}}}, "about_the_shells": "No symmetry was imposed on the runs. The approximate point group has those of the crystal's operations that keep the nearby atoms within 0.07 Å (0.2 Å in a flexible network, if its bonds match), and the main spins and their couplings within 15%, in HSE06 or on a mesh if one was run. Spins and tensors are averaged over it, since the supercell and its k-point often have less symmetry than the defect. Where they split like nuclei by more than that, the group found is too low. A shell is the nuclei of one element that lie about as far from the defect's middle and whose principal values match within about 5% of the largest, by symmetry or by chance. Its values are their mean, and its place, neighbours and axis are those of one of them. Only the defect's own atoms, those with the most spin and the most strongly coupled are given, and none that lies nearly as close to the defect's image in the next cell. The values are for one frozen structure, whose spin can be gathered on fewer atoms than ESR finds. A real centre that hops or tunnels between like distortions shows their average, and one on another of the host's sites may differ.", "approximate_point_group": "C1", "shells": [{"nucleus": "⁷³Ge", "count": 1, "role": "the defect's own", "place_Å": "-1.41 1.36 0.33", "from_the_nearest_atom_with_the_most_spin_Å": 1.86, "neighbours": "6 O at 1.86 to 2.03 Å", "spin_on_each_atom": {"HSE06": -0.006, "DD-PBE0": -0.005, "r²SCAN": -0.006, "PBEsol": -0.004}, "spin_in_its_sphere_in_HSE06": {"s": -0.002, "p": -0.005}, "isotropic_a_MHz": {"HSE06": 7.27, "DD-PBE0": 6.9, "r²SCAN": 7.35, "PBEsol": 6.71}, "axial_b_MHz": {"HSE06": 0.23, "DD-PBE0": 0.2, "r²SCAN": 0.24, "PBEsol": 0.15}, "principal_values_in_HSE06_MHz": [7.72, 7.11, 6.99], "axis_of_b_in_HSE06": "-0.37 0.71 0.59", "quadrupole_coupling_eQVzz/h_MHz": {"HSE06": 6.33, "DD-PBE0": 6.35, "r²SCAN": 6.52, "PBEsol": 6.91}, "η_in_HSE06": 0.23}, {"nucleus": "⁴³Ca", "count": 1, "role": "the defect's own", "place_Å": "1.41 -1.36 -0.33", "from_the_nearest_atom_with_the_most_spin_Å": 2.62, "neighbours": "7 O at 2.20 to 2.62 Å", "spin_on_each_atom": {"HSE06": 0.006, "DD-PBE0": 0.006, "r²SCAN": 0.006, "PBEsol": 0.007}, "spin_in_its_sphere_in_HSE06": {"s": 0.001, "p": 0.001, "d": 0.001}, "isotropic_a_MHz": {"HSE06": -2.96, "DD-PBE0": -3.03, "r²SCAN": -3.26, "PBEsol": -3.19}, "axial_b_MHz": {"HSE06": -0.76, "DD-PBE0": -0.77, "r²SCAN": -0.82, "PBEsol": -0.8}, "principal_values_in_HSE06_MHz": [-4.49, -2.21, -2.2], "axis_of_b_in_HSE06": "0.82 -0.56 0.12", "quadrupole_coupling_eQVzz/h_MHz": {"HSE06": -5.03, "DD-PBE0": -5.0, "r²SCAN": -5.01, "PBEsol": -4.75}, "η_in_HSE06": 0.71}, {"nucleus": "¹⁷O", "count": 1, "role": "the one with the most spin in HSE06", "place_Å": "-0.83 -0.06 -0.72", "neighbours": "1 Ge at 1.86 Å, 1 Zr at 2.18 Å and 1 Ca at 2.62 Å", "spin_on_each_atom": {"HSE06": 0.523, "DD-PBE0": 0.515, "r²SCAN": 0.497, "PBEsol": 0.467}, "spin_in_its_sphere_in_HSE06": {"s": 0.011, "p": 0.443}, "isotropic_a_MHz": {"HSE06": -58.1, "DD-PBE0": -53.4, "r²SCAN": -81.9, "PBEsol": -37.2}, "core's_part_of_a_in_HSE06_MHz": 72.4, "axial_b_MHz": {"HSE06": -83.7, "DD-PBE0": -82.3, "r²SCAN": -79.4, "PBEsol": -71.9}, "principal_values_in_HSE06_MHz": [-225, 26.3, 24.8], "axis_of_b_in_HSE06": "0.90 0.05 0.42", "quadrupole_coupling_eQVzz/h_MHz": {"HSE06": 8.67, "DD-PBE0": 8.55, "r²SCAN": 8.15, "PBEsol": 7.71}, "η_in_HSE06": 0.61}, {"nucleus": "¹⁷O", "count": 1, "place_Å": "-2.70 -0.13 -1.78", "from_the_nearest_atom_with_the_most_spin_Å": 2.16, "neighbours": "3 Zr at 2.13 to 2.16 Å and 1 O at 2.16 Å", "spin_on_each_atom": {"HSE06": 0.462, "DD-PBE0": 0.46, "r²SCAN": 0.456, "PBEsol": 0.434}, "spin_in_its_sphere_in_HSE06": {"s": 0.012, "p": 0.398}, "isotropic_a_MHz": {"HSE06": -69.9, "DD-PBE0": -65.2, "r²SCAN": -90.3, "PBEsol": -47.9}, "core's_part_of_a_in_HSE06_MHz": 65.0, "axial_b_MHz": {"HSE06": -75.7, "DD-PBE0": -75.2, "r²SCAN": -74.5, "PBEsol": -68.6}, "principal_values_in_HSE06_MHz": [-221, 5.85, 5.63], "axis_of_b_in_HSE06": "0.77 0.22 0.60", "quadrupole_coupling_eQVzz/h_MHz": {"HSE06": -6.65, "DD-PBE0": -6.61, "r²SCAN": -6.43, "PBEsol": -5.9}, "η_in_HSE06": 0.21}, {"nucleus": "⁹¹Zr", "count": 1, "place_Å": "-0.99 -1.05 -2.66", "from_the_nearest_atom_with_the_most_spin_Å": 2.18, "neighbours": "7 O at 2.00 to 2.36 Å", "spin_on_each_atom": {"HSE06": -0.018, "DD-PBE0": -0.017, "r²SCAN": -0.016, "PBEsol": -0.012}, "spin_in_its_sphere_in_HSE06": {"s": -0.003, "p": -0.001, "d": -0.013}, "isotropic_a_MHz": {"HSE06": 13.1, "DD-PBE0": 12.0, "r²SCAN": 10.9, "PBEsol": 8.45}, "axial_b_MHz": {"HSE06": -0.73, "DD-PBE0": -0.71, "r²SCAN": -0.72, "PBEsol": -0.77}, "principal_values_in_HSE06_MHz": [14.3, 13.5, 11.7], "axis_of_b_in_HSE06": "0.17 -0.44 0.88", "quadrupole_coupling_eQVzz/h_MHz": {"HSE06": -42.9, "DD-PBE0": -42.9, "r²SCAN": -42.2, "PBEsol": -42.7}, "η_in_HSE06": 0.78}, {"nucleus": "¹⁷O", "count": 1, "place_Å": "-4.93 0.44 -3.28", "from_the_nearest_atom_with_the_most_spin_Å": 4.87, "neighbours": "3 Zr at 2.06 to 2.14 Å", "spin_on_each_atom": {"HSE06": 0.014, "DD-PBE0": 0.015, "r²SCAN": 0.018, "PBEsol": 0.022}, "spin_in_its_sphere_in_HSE06": {"p": 0.012}, "isotropic_a_MHz": {"HSE06": -3.2, "DD-PBE0": -3.09, "r²SCAN": -4.21, "PBEsol": -2.43}, "core's_part_of_a_in_HSE06_MHz": 1.97, "axial_b_MHz": {"HSE06": -2.55, "DD-PBE0": -2.66, "r²SCAN": -3.21, "PBEsol": -3.65}, "principal_values_in_HSE06_MHz": [-8.3, -0.71, -0.59], "axis_of_b_in_HSE06": "0.75 -0.48 0.46", "quadrupole_coupling_eQVzz/h_MHz": {"HSE06": -0.6, "DD-PBE0": -0.56, "r²SCAN": -0.43, "PBEsol": -0.38}, "η_in_HSE06": 0.3}, {"nucleus": "¹⁷O", "count": 1, "place_Å": "-4.46 -2.19 -2.21", "from_the_nearest_atom_with_the_most_spin_Å": 4.47, "neighbours": "3 Zr at 2.05 to 2.18 Å", "spin_on_each_atom": {"HSE06": 0.012, "DD-PBE0": 0.013, "r²SCAN": 0.017, "PBEsol": 0.021}, "spin_in_its_sphere_in_HSE06": {"p": 0.01}, "isotropic_a_MHz": {"HSE06": -2.21, "DD-PBE0": -2.17, "r²SCAN": -3.24, "PBEsol": -1.96}, "core's_part_of_a_in_HSE06_MHz": 1.74, "axial_b_MHz": {"HSE06": -2.29, "DD-PBE0": -2.41, "r²SCAN": -3.01, "PBEsol": -3.54}, "principal_values_in_HSE06_MHz": [-6.78, 0.11, 0.05], "axis_of_b_in_HSE06": "0.64 0.77 0.04", "quadrupole_coupling_eQVzz/h_MHz": {"HSE06": -0.71, "DD-PBE0": -0.68, "r²SCAN": -0.56, "PBEsol": -0.54}, "η_in_HSE06": 0.9}, {"nucleus": "⁹¹Zr", "count": 1, "place_Å": "-3.62 -1.46 -0.34", "from_the_nearest_atom_with_the_most_spin_Å": 3.15, "neighbours": "7 O at 2.08 to 2.21 Å", "spin_on_each_atom": {"HSE06": -0.006, "DD-PBE0": -0.005, "r²SCAN": -0.005, "PBEsol": -0.004}, "spin_in_its_sphere_in_HSE06": {"s": -0.001, "d": -0.004}, "isotropic_a_MHz": {"HSE06": 5.64, "DD-PBE0": 5.41, "r²SCAN": 5.56, "PBEsol": 5.0}, "axial_b_MHz": {"HSE06": 0.28, "DD-PBE0": 0.26, "r²SCAN": 0.3, "PBEsol": 0.25}, "principal_values_in_HSE06_MHz": [6.19, 5.56, 5.17], "axis_of_b_in_HSE06": "0.28 0.78 -0.56", "quadrupole_coupling_eQVzz/h_MHz": {"HSE06": -24.1, "DD-PBE0": -24.1, "r²SCAN": -24.1, "PBEsol": -24.0}, "η_in_HSE06": 0.77}], "agreement_between_methods": {"about": "Each is against HSE06. The overlap is 1 − Σ|s − s′|/Σ(|s| + |s′|) over all atoms, and is 1 where their spins are the same. The counts and the mean are over the shells above that have a principal value of 5 MHz or more in HSE06, and the mean is of the changes' sizes, in the principal value whose axis lies nearest to that of HSE06's largest. DD-PBE0 has nearly HSE06's share of exact exchange in this host, so their agreement is little test.", "DD-PBE0": {"overlap_of_the_atoms'_spins": 0.99, "shells_with_the_same_sign_of_a": "7 of 7", "same_strongest_shell": true, "mean_change_in_the_largest_principal_value_percent": 4}, "r²SCAN": {"overlap_of_the_atoms'_spins": 0.97, "shells_with_the_same_sign_of_a": "7 of 7", "same_strongest_shell": true, "mean_change_in_the_largest_principal_value_percent": 14}, "PBEsol": {"overlap_of_the_atoms'_spins": 0.92, "shells_with_the_same_sign_of_a": "7 of 7", "same_strongest_shell": false, "mean_change_in_the_largest_principal_value_percent": 20}}, "host_crystal": {"space_group": "P2_1/c", "primitive_cell_Å": ["5.1534 0.0000 -0.0098", "0.0000 5.2249 0.0000", "-0.8617 0.0000 5.2606"], "supercell_matrix": [[-1, -2, -1], [1, -2, 1], [-2, 1, 1]], "nearest_image_Å": 12.5}, "run_times": ["a rough start in PBEsol or PBEsol+U, an HSE06 relaxation, and the couplings in HSE06 and then in the three other methods, in VASP (144 atoms): 11,428 s on 16 vCPUs (AMD EPYC)."]}